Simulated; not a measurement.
{"formula": "U3Fe2C5", "space_group": "I4/mmm", "property": "optical response and colour of a metal", "method": {"name": "r²SCAN", "program": "dft", "known_error": "In our tests on 21 metals, its reflectance near 633 nm missed the measured one by 4 percentage points in the median, but by 19 to 28 in copper, TiN and AuAl₂, and in an earlier test by 38 in VN."}, "notes": ["The spectrum is that of independent particles, without local fields or spin–orbit coupling. The free electrons' damping isn't calculated, but taken as 0.1 eV. The transitions between bands are smeared by 0.1 eV, and their lifetimes, which would smooth peaks and dips, are left out.", "A reflectance is a flat surface's at normal incidence, and the colour is that of its mirror reflection in daylight. They and ε are means over polarisations. The film is free-standing and has that mean ε, and the sunlight is AM1.5G. The sphere is far smaller than the wavelength, and a value for a range is a mean over photon energy.", "These are the figures of the magnetic order that is given, and can change much with that order. The plasma energy and colour can be far off if the moments are false. Correlation, which makes the electrons of a narrow f band heavier, is left out, so the real plasma energies are probably lower. r²SCAN misplaces the f levels of uranium, so the transitions from or to them are unreliable.", "The lowest plasmon is taken as the first energy at which ε₁ rises through zero with an ε₂ under 2, or under 5 if that zero is sharp. The strongest peak of energy loss can lie far higher. Over 8 eV ε₁ often grazes zero, so the plasmon can be many eV wide, and another zero could have counted. Its energy hasn't been tested against measurement.", "The remaining notes are on the crystal's structure and ground state.", "r²SCAN puts the magnetic metals Cr, Fe and Co too low in energy beside many of their compounds, so one that has been made can seem unstable, most of all where that element is among its competing phases.", "A partly filled 5f shell has several states in r²SCAN, and a calculation can end in one that is up to 0.1 eV per atom above the lowest, with another gap and another ranking of the magnetic orders. In our tests, r²SCAN's volumes for metals with moments on uranium ran from 4% too small to 7% too large. In our tests against measurement, r²SCAN bound uranium's carbides too weakly, by 0.05 to 0.3 eV per atom, and most where they have least carbon.", "DFT can miss strong correlation in the 5f bands of uranium, so the real states at the Fermi level may be quite different.", "r²SCAN can give a metal moments that are too large, or that the real one lacks, and can choose the wrong order."], "caution": "The crystal's structure or ground state is in some doubt; see the notes after the results.", "values": {"unscreened_plasma_energy_of_free_electrons_eV": 2.47, "least_unscreened_plasma_energy_over_polarisations_eV": 1.21, "polarisation_of_plasmon_and_onset": "across c", "lowest_plasmon_eV": 17.93, "interband_onset_eV": null, "reflectance_percent": {"450 nm": 44, "550 nm": 48, "633 nm": 50, "650 nm": 51}, "permittivity_at_633_nm": {"ε1": 3.5, "ε2": 19}, "interband_ε2": {"0.5 eV": 31, "0.75 eV": 29, "1 eV": 27, "1.25 eV": 26, "1.5 eV": 24, "2 eV": 18, "3 eV": 15, "5 eV": 7.6}, "colour_CIELAB": {"L*": 75, "a*": 1, "b*": 4, "C*": 4}, "sunlight_absorbed_by_an_opaque_piece_percent": 49, "daylight_through_a_10_nm_film_percent": 27, "width_of_hyperbolic_range_eV": 0.0, "absorption_of_a_small_sphere_in_water_um2_per_um3": {"400 to 700 nm": 13, "700 to 1350 nm": 4.9}, "mean_interband_ε2_from_800_to_2500_nm": 27}, "structure": {"cell": {"a": 3.49, "c": 20.432}, "sites": [["U", "2a", 0, 0, 0], ["U", "4e", 0, 0, 0.3716], ["Fe", "4d", 0, 0.5, 0.25], ["C", "2b", 0, 0, 0.5], ["C", "4e", 0, 0, 0.1143], ["C", "4e", 0, 0, 0.1855]], "relaxed_in": "r²SCAN", "starting_structure": "a calculated one from the Open Quantum Materials Database"}, "ground_state": {"method": "r²SCAN", "program": "dft", "energy_above_hull_meV_per_atom": 43, "magnetic_order": "ferrimagnetic", "kind_of_order_is_decided_in_this_method": false}, "notes_on_the_results": {"notes": ["The free electrons' plasma energy is 2.47 eV (2.9 across c and 1.2 along c). The plasmon is given for light polarised across c, where the crystal conducts best. That polarisation's ε₁ first rises through zero at 0.62 eV, but with an ε₂ of 31 that is too damped to count as a plasmon. The lowest zero that is sharp, or has little loss, is the plasmon at 17.93 eV.", "Up to 8 eV, the mean ε₂ of the transitions between bands has a local peak of 9.1 at 6.5 eV. For light polarised across c, the ε₂ of the transitions between bands is already over 1 at 0.3 eV, the lowest energy that is looked at, so no onset is given. A clear window, in which it stays under 1 just above the plasmon, is looked for only where the plasmon lies under 5 eV.", "At 633 nm, by axis, ε is 7.6 + 16i across c and −4.8 + 23i along c. Depending on the polarisation, it reflects 45% across c and 60% along c, a contrast of 15 points.", "The absorption of a small sphere of it in water has no strong, clear peak between 0.5 and 5 eV, but rises to 52 μm² per μm³ by 5 eV. The sphere's plasmon needs ε₁ near −3.5 and a small ε₂.", "From 1.74 eV to 2.30 eV, ε₁ is negative for one polarisation and positive for another, and that is the widest of several such stretches. But to count as hyperbolic it has to be larger in size than ε₂ in both, and no such range is 0.05 eV wide. Within that stretch it comes nearest at 2.04 eV, where ε is 7.7 + 16i across c and −4.4 + 20i along c.", "The remaining notes are on the crystal's structure and ground state.", "The ground state's moments on uranium are the spins alone, without the orbital moments that spin–orbit coupling brings. The real moments on uranium, and their order, may be quite different, and in many such metals they vanish.", "The magnetic order is undecided, since the lowest states are too close to rank with confidence."]}, "run_times": {"this_property": ["r²SCAN single point with independent-particle optics (10 atoms, 800 k-points, 87 empty bands, spin-polarised): 12 min on 16 vCPUs (AMD EPYC)."]}}